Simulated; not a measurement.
{"material": "amorphous Ga₀.₉Y₀.₁O₁.₅ on monolayer WSe₂", "family": "amorphous insulators on monolayer channels", "design": {"channel": "WSe2", "host": "Ga", "guest": "Y", "share": 0.1, "nitrogen": 0}, "what": "one cell of amorphous Ga₀.₉Y₀.₁O₁.₅", "formula": "Ga43Y5O72", "method": "Quenched from the melt with the learned potential PET-MAD, which also gave the vibrations, and relaxed with its cell in r²SCAN (our DFT code). The gap with vibrations is from one snapshot, so its difference from the gap at rest is noisy. A gap is at Γ. It passes over one filled level for every 20 anions, and up to as many empty ones that are spread over fewer than ten atoms. The optical permittivity is from r²SCAN in VASP.", "check_against_measurements": {"summary": "This method failed its check, against 20 barriers for holes by photoemission on MoS₂ and WS₂ of one or more layers. A change of insulator was 1.31 eV off (root mean square), where 0.5 was allowed and predicting no change gives 1.28. The values were 1.0 eV off, and the worst, one each of TiO₂ and ZnO, 2.5 eV. Three changes of channel on silica were 0.95 eV off, against 0.57. Six conduction edges by internal photoemission were from 0.4 eV too low to 1.4 eV too high. These figures are from before hydrogen was tethered to the anions in the melt. The channel's gap, which the barrier for electrons subtracts, is unchecked, as are the density, the permittivity and the bonds.", "properties": {}}, "caveats": ["By our own rule, a cell is partly crystallised if its cations' strongest Bragg peak is over half a perfect crystal's. Glassy ones have 0.15 to 0.4 of it, and some lie between.", "The hybrid's gaps of these glasses can miss those of real films by about 2 eV either way. Silica's is 9.9 eV against a measured 8.9 (Afanas'ev and Stesmans, 2000)."], "quench_ps": 14.4, "partly_crystallised": false, "density_g_cm3": 4.946, "optical_permittivity_zz": 3.381, "gap_ev": {"r2scan": 2.784, "hse06": 3.934, "dielectric_dependent_pbe0": 5.135, "dielectric_dependent_pbe0_with_vibrations": 4.979}, "cations": {"Ga": {"anions_around": 4.349, "median_bond_angstrom": 1.879}, "Y": {"anions_around": 6.2, "median_bond_angstrom": 2.272}}, "largest_force_left_ev_angstrom": 0.053, "structure_from_learned_potential": {"lattice_angstrom": [[11.598, 0.0, 0.0], [0.0, 11.598, 0.0], [0.0, 0.0, 11.598]], "sites_fractional": [["O", 0.4693, 0.7833, 0.2738], ["Ga", 0.1371, 0.9567, 0.6697], ["O", 0.2544, 0.3963, 0.7575], ["O", 0.5397, 0.372, 0.1002], ["Ga", 0.6327, 0.9634, 0.4476], ["O", 0.1525, 0.8488, 0.3503], ["Ga", 0.4169, 0.0654, 0.2018], ["Y", 0.6683, 0.4369, 0.6487], ["O", 0.4691, 0.4555, 0.6375], ["Ga", 0.5831, 0.2394, 0.4371], ["O", 0.1422, 0.3255, 0.0189], ["O", 0.1337, 0.8305, 0.0611], ["O", 0.5883, 0.1643, 0.9652], ["Y", 0.8278, 0.7963, 0.2959], ["O", 0.4434, 0.3067, 0.3869], ["O", 0.906, 0.2445, 0.5938], ["O", 0.61, 0.8207, 0.5191], ["O", 0.2354, 0.1527, 0.8888], ["Ga", 0.2061, 0.4711, 0.6222], ["Ga", 0.8775, 0.9113, 0.5824], ["O", 0.4065, 0.2357, 0.7271], ["O", 0.7552, 0.1287, 0.7545], ["O", 0.5961, 0.567, 0.2791], ["O", 0.996, 0.701, 0.236], ["O", 0.7394, 0.4001, 0.2356], ["Ga", 0.0444, 0.3253, 0.3658], ["Ga", 0.4432, 0.6193, 0.2611], ["O", 0.629, 0.2347, 0.5985], ["Ga", 0.951, 0.5319, 0.5251], ["Ga", 0.2825, 0.2441, 0.0099], ["O", 0.8312, 0.3865, 0.7636], ["Ga", 0.4439, 0.4482, 0.48], ["O", 0.9658, 0.2629, 0.2308], ["Ga", 0.7646, 0.7839, 0.9828], ["Ga", 0.3746, 0.5044, 0.0532], ["O", 0.2256, 0.6116, 0.701], ["O", 0.6118, 0.4134, 0.4633], ["Ga", 0.8154, 0.24, 0.8438], ["O", 0.3095, 0.973, 0.251], ["Ga", 0.5948, 0.6154, 0.891], ["O", 0.114, 0.2139, 0.6914], ["O", 0.3649, 0.4594, 0.2128], ["O", 0.2689, 0.0421, 0.6385], ["Ga", 0.8274, 0.6796, 0.7451], ["O", 0.6807, 0.922, 0.3057], ["Ga", 0.0742, 0.772, 0.4636], ["O", 0.5805, 0.3529, 0.8205], ["Ga", 0.9402, 0.5534, 0.255], ["O", 0.9723, 0.2347, 0.856], ["Ga", 0.7715, 0.1651, 0.5827], ["Ga", 0.7161, 0.4987, 0.3758], ["O", 0.5313, 0.9786, 0.1126], ["O", 0.7135, 0.7804, 0.1317], ["O", 0.9488, 0.9293, 0.2206], ["O", 0.5066, 0.9859, 0.6933], ["Ga", 0.076, 0.1246, 0.8899], ["Ga", 0.408, 0.9927, 0.566], ["O", 0.053, 0.4283, 0.6014], ["O", 0.6809, 0.6118, 0.7446], ["O", 0.8072, 0.6139, 0.3114], ["O", 0.7604, 0.0109, 0.5381], ["O", 0.3423, 0.2023, 0.1458], ["Ga", 0.3626, 0.6678, 0.7713], ["Ga", 0.4729, 0.7372, 0.51], ["O", 0.4843, 0.6106, 0.0897], ["O", 0.3667, 0.8578, 0.4835], ["O", 0.2295, 0.5656, 0.9957], ["Ga", 0.0295, 0.8892, 0.9427], ["Y", 0.87, 0.4835, 0.9413], ["O", 0.2735, 0.4593, 0.4798], ["Ga", 0.6267, 0.1082, 0.1081], ["Ga", 0.3176, 0.8358, 0.3261], ["Ga", 0.0373, 0.1639, 0.5593], ["O", 0.0817, 0.9791, 0.8168], ["O", 0.9432, 0.4461, 0.3815], ["O", 0.5118, 0.0675, 0.4627], ["O", 0.7924, 0.525, 0.5305], ["O", 0.8091, 0.8336, 0.7032], ["O", 0.1115, 0.2082, 0.4338], ["O", 0.0328, 0.0505, 0.023], ["Ga", 0.1818, 0.4418, 0.8999], ["Ga", 0.8022, 0.2552, 0.2551], ["O", 0.6814, 0.5238, 0.9913], ["Ga", 0.6188, 0.3254, 0.9718], ["Ga", 0.4413, 0.3146, 0.2241], ["O", 0.9559, 0.6344, 0.6645], ["O", 0.0874, 0.6138, 0.4558], ["O", 0.4631, 0.7272, 0.6689], ["Ga", 0.2047, 0.7215, 0.9653], ["O", 0.9202, 0.8136, 0.4664], ["O", 0.6262, 0.7746, 0.9006], ["O", 0.0073, 0.0094, 0.5886], ["O", 0.9575, 0.4859, 0.1103], ["O", 0.5407, 0.1705, 0.2321], ["O", 0.1252, 0.8095, 0.6153], ["O", 0.7775, 0.3105, 0.9803], ["O", 0.4465, 0.6045, 0.4344], ["Ga", 0.0782, 0.8339, 0.2096], ["Ga", 0.9001, 0.0222, 0.1043], ["Ga", 0.2629, 0.186, 0.7281], ["Ga", 0.585, 0.8519, 0.1936], ["O", 0.8494, 0.6711, 0.9049], ["O", 0.2821, 0.6673, 0.2853], ["O", 0.7817, 0.1224, 0.147], ["O", 0.8712, 0.9048, 0.9844], ["O", 0.0727, 0.746, 0.8687], ["O", 0.3165, 0.7748, 0.8734], ["O", 0.1355, 0.4251, 0.2707], ["Ga", 0.2088, 0.5444, 0.3562], ["Ga", 0.9909, 0.3458, 0.7268], ["O", 0.7366, 0.2036, 0.3939], ["O", 0.353, 0.3761, 0.9513], ["Ga", 0.4233, 0.3963, 0.7805], ["Ga", 0.6256, 0.5047, 0.1408], ["Ga", 0.0912, 0.6931, 0.7222], ["Ga", 0.055, 0.3658, 0.141], ["Y", 0.5646, 0.1491, 0.7696], ["Y", 0.612, 0.8328, 0.7152], ["O", 0.4496, 0.5567, 0.8519], ["O", 0.0374, 0.4625, 0.842]]}, "structure_after_r2scan": {"lattice_angstrom": [[11.739, -0.136, 0.077], [-0.136, 11.581, -0.216], [0.077, -0.216, 11.351]], "sites_fractional": [["O", 0.4722, 0.7867, 0.2804], ["Ga", 0.1355, 0.9549, 0.6663], ["O", 0.2546, 0.3967, 0.7599], ["O", 0.5408, 0.374, 0.1068], ["Ga", 0.631, 0.9611, 0.4481], ["O", 0.1538, 0.8514, 0.3574], ["Ga", 0.417, 0.0625, 0.199], ["Y", 0.6666, 0.4337, 0.6487], ["O", 0.4693, 0.4545, 0.6406], ["Ga", 0.5808, 0.2372, 0.4302], ["O", 0.1432, 0.3249, 0.0142], ["O", 0.1373, 0.8432, 0.0674], ["O", 0.5871, 0.1643, 0.9645], ["Y", 0.8266, 0.7971, 0.2939], ["O", 0.4394, 0.3026, 0.3892], ["O", 0.9098, 0.2396, 0.587], ["O", 0.6085, 0.8204, 0.5199], ["O", 0.2307, 0.1526, 0.8843], ["Ga", 0.2062, 0.468, 0.6238], ["Ga", 0.8749, 0.9122, 0.582], ["O", 0.4045, 0.2355, 0.7253], ["O", 0.7496, 0.1292, 0.7492], ["O", 0.6037, 0.5773, 0.2853], ["O", 0.9941, 0.7108, 0.2277], ["O", 0.7383, 0.4013, 0.2345], ["Ga", 0.0431, 0.3201, 0.3607], ["Ga", 0.449, 0.6227, 0.2668], ["O", 0.6297, 0.2354, 0.5944], ["Ga", 0.9522, 0.5267, 0.5236], ["Ga", 0.2817, 0.2448, 0.0087], ["O", 0.8318, 0.3841, 0.762], ["Ga", 0.4437, 0.4468, 0.4813], ["O", 0.9612, 0.2582, 0.221], ["Ga", 0.768, 0.7852, 0.9817], ["Ga", 0.3727, 0.5081, 0.0553], ["O", 0.2261, 0.6117, 0.7053], ["O", 0.6094, 0.4144, 0.4592], ["Ga", 0.8143, 0.2393, 0.8429], ["O", 0.3125, 0.9687, 0.2525], ["Ga", 0.5958, 0.6167, 0.8922], ["O", 0.1161, 0.2184, 0.6815], ["O", 0.3627, 0.4598, 0.2189], ["O", 0.2664, 0.0418, 0.6344], ["Ga", 0.8247, 0.6788, 0.7372], ["O", 0.6828, 0.9237, 0.3025], ["Ga", 0.0709, 0.7666, 0.4623], ["O", 0.5792, 0.3547, 0.8223], ["Ga", 0.951, 0.5602, 0.2609], ["O", 0.9691, 0.2303, 0.8507], ["Ga", 0.7708, 0.1674, 0.5722], ["Ga", 0.7191, 0.5012, 0.3771], ["O", 0.5328, 0.9739, 0.1107], ["O", 0.7118, 0.7716, 0.1309], ["O", 0.9482, 0.9394, 0.2306], ["O", 0.5036, 0.9862, 0.694], ["Ga", 0.0725, 0.1269, 0.8908], ["Ga", 0.4063, 0.9929, 0.5666], ["O", 0.0543, 0.4278, 0.5978], ["O", 0.6795, 0.6095, 0.7433], ["O", 0.8166, 0.6145, 0.3179], ["O", 0.7627, 0.0093, 0.5328], ["O", 0.3445, 0.1977, 0.1418], ["Ga", 0.3633, 0.6678, 0.7795], ["Ga", 0.4705, 0.7382, 0.5144], ["O", 0.4859, 0.6106, 0.0966], ["O", 0.3645, 0.8534, 0.4888], ["O", 0.23, 0.5674, 0.0005], ["Ga", 0.0335, 0.8924, 0.9482], ["Y", 0.8691, 0.4886, 0.9414], ["O", 0.274, 0.458, 0.4786], ["Ga", 0.6264, 0.1061, 0.1061], ["Ga", 0.3166, 0.8331, 0.328], ["Ga", 0.0385, 0.1575, 0.5507], ["O", 0.0777, 0.9783, 0.8161], ["O", 0.9422, 0.4388, 0.3772], ["O", 0.5118, 0.0639, 0.4611], ["O", 0.7948, 0.5212, 0.5337], ["O", 0.8054, 0.833, 0.7024], ["O", 0.1062, 0.1993, 0.4184], ["O", 0.0345, 0.0576, 0.0288], ["Ga", 0.1763, 0.4439, 0.901], ["Ga", 0.801, 0.2594, 0.2519], ["O", 0.6806, 0.5263, 0.9907], ["Ga", 0.6194, 0.3264, 0.9745], ["Ga", 0.4383, 0.3144, 0.2242], ["O", 0.9576, 0.6342, 0.6629], ["O", 0.0831, 0.609, 0.4408], ["O", 0.4648, 0.7269, 0.6762], ["Ga", 0.2043, 0.7255, 0.9752], ["O", 0.9199, 0.809, 0.4663], ["O", 0.6285, 0.7768, 0.9032], ["O", 0.0084, 0.0056, 0.5864], ["O", 0.9609, 0.4882, 0.1103], ["O", 0.54, 0.1709, 0.2336], ["O", 0.1258, 0.8044, 0.6156], ["O", 0.7761, 0.3142, 0.9823], ["O", 0.4441, 0.6022, 0.4372], ["Ga", 0.0765, 0.8477, 0.2172], ["Ga", 0.9027, 0.0289, 0.1123], ["Ga", 0.2603, 0.1882, 0.7239], ["Ga", 0.5861, 0.8496, 0.1914], ["O", 0.8498, 0.6726, 0.8999], ["O", 0.2856, 0.6669, 0.2856], ["O", 0.779, 0.1231, 0.1433], ["O", 0.8755, 0.9057, 0.9905], ["O", 0.0765, 0.7454, 0.876], ["O", 0.3209, 0.776, 0.8874], ["O", 0.1364, 0.4175, 0.2657], ["Ga", 0.218, 0.5364, 0.3491], ["Ga", 0.9892, 0.3419, 0.7217], ["O", 0.7361, 0.2053, 0.392], ["O", 0.3581, 0.3746, 0.9546], ["Ga", 0.4228, 0.3958, 0.785], ["Ga", 0.6281, 0.5089, 0.1441], ["Ga", 0.0921, 0.6912, 0.7251], ["Ga", 0.0488, 0.3645, 0.135], ["Y", 0.5624, 0.1535, 0.7658], ["Y", 0.6112, 0.8387, 0.7197], ["O", 0.4487, 0.5589, 0.859], ["O", 0.0356, 0.4616, 0.8419]]}, "run_times": ["r²SCAN and HSE06 on the channel in our DFT code, 2 runs (3 to 12 atoms): 24 to 45 s each on 16 vCPUs (AMD EPYC, Intel Xeon).", "melt, quench and vibrations of the glass with PET-MAD, 6 runs (120 atoms): 2,027 to 2,249 s each on 4 vCPUs (AMD EPYC).", "r²SCAN relaxation of the glass in our DFT code, 6 runs (120 atoms): 120 to 262 s each on 16 vCPUs (AMD EPYC).", "levels of the glass in our DFT code, once with HSE06 and twice with dielectric-dependent PBE0, 6 runs (120 atoms): 415 to 576 s each on 16 vCPUs (AMD EPYC, Intel Xeon).", "melt and quench of the film with PET-MAD, 16 runs (157 atoms): 1,183 to 3,235 s each on 4 vCPUs (AMD EPYC, Intel Xeon).", "relaxation of the sheet on the film with PET-MAD and D3, 16 runs (193 atoms): 450 to 908 s each on 4 vCPUs (AMD EPYC).", "r²SCAN+rVV10 relaxation of the stack in our DFT code, 16 runs (193 atoms): 82 to 272 s each on 16 vCPUs (AMD EPYC, Intel Xeon)."]}